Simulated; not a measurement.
{"formula": "MnAlSi", "space_group": "I4mm", "property": "elastic stiffness", "method": {"name": "r²SCAN, from the stresses under strains of about 1% with the atoms relaxed, at 0 K", "program": "dft", "known_error": "In our tests of r²SCAN on semiconductors and insulators without moments, the bulk modulus was typically 6% from the measured one (167 crystals), and the shear modulus 4%, mostly too high (57)."}, "notes": ["The constants are the independent ones, in Voigt's notation, with x along a and y in the plane of a and b.", "The first three moduli are a polycrystal's, as Hill's means of Reuss's and Voigt's bounds, and they give the sound speeds and the Debye temperature. The hydrostatic bulk modulus is a single crystal's, in the limit of zero pressure. The minimum conductivity is Cahill's estimate of what vibrations alone would carry in the same solid fully disordered, at high temperature, and isn't the crystal's.", "An elastically stable crystal can still have unstable vibrations.", "The remaining notes are on the crystal's structure and ground state.", "In an intermetallic compound, boride, carbide or silicide of a transition metal, the gap in r²SCAN can be too wide as well as too narrow."], "structure": {"cell": {"a": 2.998, "c": 7.924}, "sites": [["Mn", "2a", 0, 0, 0], ["Al", "2a", 0, 0, 0.3272], ["Si", "2a", 0, 0, 0.6419]], "relaxed_in": "r²SCAN", "starting_structure": "a calculated one from the Alexandria database"}, "values": {"bulk_modulus_GPa": 189, "shear_modulus_GPa": 154, "young_modulus_GPa": 363, "poisson_ratio": 0.18, "elastically_stable": true, "elastic_constants_GPa": {"C11": 343, "C12": 110, "C13": 120, "C33": 310, "C44": 209, "C66": 171}, "density_g_per_cm3": 5.13, "hydrostatic_bulk_modulus_GPa": 188, "bulk_modulus_bounds_GPa": [188, 189], "shear_modulus_bounds_GPa": [147, 161], "universal_anisotropy_index": 0.5, "bulk_over_shear_modulus": 1.23, "young_moduli_along_x_y_z_GPa": [283, 283, 246], "linear_compressibilities_along_x_y_z_per_TPa": [1.7, 1.7, 1.91], "longitudinal_sound_speed_km_per_s": 8.76, "transverse_sound_speed_km_per_s": 5.48, "mean_sound_speed_km_per_s": 6.03, "debye_temperature_K": 787, "minimum_lattice_thermal_conductivity_W_per_m_K": 2.1}, "ground_state": {"method": "r²SCAN", "program": "dft", "energy_above_hull_meV_per_atom": 29, "magnetic_order": "none"}, "notes_on_the_results": {"notes": ["The remaining notes are on the crystal's structure and ground state.", "The crystal lies 29 meV per atom above another structure of this formula, one from our own calculations in space group P4/nmm."]}, "run_times": {"this_property": ["r²SCAN relaxation in a fixed cell for the elastic constants, 2 runs (3 atoms, 1,600 k-points, 4 steps): 8 to 13 s each on 16 vCPUs (AMD EPYC).", "r²SCAN relaxation in a fixed cell for the elastic constants, 2 runs (3 atoms, 1,600 k-points): 18 s (4 steps) and 39 s (5 steps) on 4 vCPUs.", "Together these used 9.4 vCPU-minutes."]}}